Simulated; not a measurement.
{"formula": "CaMg5(CO3)(PO4)3(OH)", "space_group": "P-1", "property": "effective masses", "method": {"name": "r²SCAN+rVV10 without spin–orbit coupling or phonons, as the bare bands' conductivity masses, averaged over each edge's carriers at 300 K", "program": "The DFT code and BoltzTraP2 26.3.1", "known_error": "We have no test on bands as narrow as its holes', whose masses depend strongly on the functional, and whose real carriers often hop as small polarons, while in our tests the electrons' masses of 12 semiconductors were 8% off HSE06's."}, "notes": ["A carrier's mass is the harmonic mean over directions.", "The distance to the next band is the least at one k-point, among the states within 0.1 eV of the edge.", "A density-of-states mass gives the effective density of states at 300 K, and can lie under the conductivity mass where a band isn't parabolic.", "Values are capped at 50 mₑ. A heavier mass is only rough, and the interpolation's noise can make it far too light.", "Coordinates of k are in the reciprocal axes of the conventional cell.", "The remaining notes are on the crystal's structure and ground state.", "The gap in r²SCAN+rVV10 is typically 20 to 30% too narrow, by our tests."], "structure": {"cell": {"a": 6.265, "b": 8.637, "c": 10.783, "alpha": 95.47, "beta": 100.9, "gamma": 93.25}, "sites": [["Ca", "2i", 0.1243, 0.3182, 0.0641], ["Mg", "2i", 0.0923, 0.8177, 0.6682], ["Mg", "2i", 0.3097, 0.0363, 0.8997], ["Mg", "2i", 0.3299, 0.8616, 0.4525], ["Mg", "2i", 0.3455, 0.5325, 0.6169], ["Mg", "2i", 0.4102, 0.6484, 0.1825], ["H", "2i", 0.5203, 0.8041, 0.6643], ["C", "2i", 0.1443, 0.4856, 0.3376], ["P", "2i", 0.2023, 0.9706, 0.1714], ["P", "2i", 0.2117, 0.159, 0.6086], ["P", "2i", 0.3701, 0.6691, 0.9258], ["O", "2i", 0.0084, 0.1091, 0.9125], ["O", "2i", 0.0163, 0.819, 0.4663], ["O", "2i", 0.0289, 0.5797, 0.6367], ["O", "2i", 0.146, 0.5257, 0.2268], ["O", "2i", 0.1635, 0.1277, 0.2415], ["O", "2i", 0.2025, 0.0476, 0.7105], ["O", "2i", 0.2193, 0.5743, 0.9942], ["O", "2i", 0.2353, 0.7942, 0.8637], ["O", "2i", 0.3012, 0.8531, 0.2623], ["O", "2i", 0.3213, 0.507, 0.4221], ["O", "2i", 0.3285, 0.317, 0.6715], ["O", "2i", 0.3435, 0.0892, 0.5139], ["O", "2i", 0.3698, 0.0087, 0.0889], ["O", "2i", 0.3789, 0.7626, 0.6161], ["O", "2i", 0.4396, 0.2655, 0.9623], ["O", "2i", 0.4725, 0.5746, 0.8274]], "relaxed_in": "r²SCAN+rVV10", "starting_structure": "a measured one from the Crystallography Open Database"}, "values": {"electron_mass_mₑ": 0.56, "electron_masses_by_direction_mₑ": {"at 15° from the normal to the ab plane": 0.52, "at 24° from [110]": 0.56, "at 16° from [1−10]": 0.6}, "electron_density_of_states_mass_mₑ": 0.55, "effective_density_of_conduction_states_at_300_K_per_cm3": 1e+19, "conduction_bottom_at": "Γ", "distance_to_the_next_conduction_band_eV": 0.39, "hole_mass_mₑ": 22, "hole_masses_by_direction_mₑ": {"at 11° from [11−1]": 12, "at 26° from the normal to the bc plane": 31, "at 20° from the normal to the ac plane": "over 50"}, "hole_density_of_states_mass_mₑ": 16, "effective_density_of_valence_states_at_300_K_per_cm3": 1.6e+21, "valence_top_at": "zone-boundary point k = (0, 0.5, 0)", "distance_to_the_next_valence_band_eV": 0.0}, "ground_state": {"method": "r²SCAN+rVV10", "program": "dft", "energy_above_hull_meV_per_atom": 0, "magnetic_order": "none"}, "notes_on_the_results": {"notes": ["Holes, whose edge lies at the zone-boundary point k = (0, 0.5, 0): 11.6 mₑ at 11° from [11−1], 30.9 at 26° from the normal to the bc plane and 64 at 20° from the normal to the ac plane, with a harmonic mean of 22.3. Their density-of-states mass, with all bands and valleys, is 15.8 mₑ. At the edge's own wavevector, the next band lies 0.10 eV lower. Among the states within 0.1 eV of the edge, that vertical distance falls to zero."]}, "run_times": {"this_property": ["r²SCAN+rVV10 single point with band energies, 5 runs (54 atoms, 20 k-points): from 32 s (bands at 50 k-points) to 2.9 min (bands at 297 k-points) on 16 vCPUs (AMD EPYC), summing to 8.0 min.", "BoltzTraP2, band interpolation and Boltzmann transport (54 atoms, 10 bands, 560 irreducible k-points): 6 s on 4 vCPUs (AMD EPYC).", "Together these used 2.1 vCPU-hours."]}}